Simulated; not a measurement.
{"formula": "Ag2MgSiS4", "space_group": "I-4", "property": "point defect", "of": {"defect": "Li on Mg's site"}, "method": {"name": "HSE06 supercell at one k-point, with the atoms held where r²SCAN left them after a search in PBEsol, and corrected for its size", "program": "VASP 6.6.1, with our DFT code for the band gap and the permittivities, and pydefect 0.10.1 for the correction"}, "notes": ["Charges from +1 to −1 were calculated, in a supercell of 48 atoms whose images lie 10.5 Å apart. There, at one mean-value k-point, away from Γ, VASP relaxed ten defect structures with PBEsol, and then, with r²SCAN, the best at each charge that the defect held. A relaxation stops, often at its first step in the second functional, once it is predicted to gain under 4 meV more in the first or 8 meV in the second, and that gain is counted. One that runs out of steps may have up to 50 meV left. The size correction (after Kumagai and Oba) uses a static permittivity of 7.3 to 7.9 by axis.", "Only the nearest neighbours are listed, so longer bonds may be left out.", "The remaining notes are on the crystal's structure and ground state.", "r²SCAN puts Cu's and Ag's filled d levels too high, so such a compound's gap is typically 0.6 to 1.1 eV too narrow, and can close."], "caution": "Some of these results are doubtful; see the notes after them.", "values": {"host_band_gap_eV": 2.93, "stable_charges": [0, -1], "transition_levels": [{"charges": "0/-1", "above_valence_band_eV": null, "below_conduction_band_eV": null}]}, "structure": {"cell": {"a": 5.714, "c": 10.617}, "sites": [["Ag", "2a", 0, 0, 0], ["Ag", "2c", 0, 0.5, 0.25], ["Mg", "2b", 0, 0, 0.5], ["Si", "2d", 0, 0.5, 0.75], ["S", "8g", 0.2088, 0.276, 0.6348]], "relaxed_in": "r²SCAN", "starting_structure": "a calculated one from the Alexandria database"}, "ground_state": {"method": "r²SCAN", "program": "our DFT code", "energy_above_hull_meV_per_atom": 6, "magnetic_order": "none"}, "notes_on_the_results": {"notes": ["VASP then ran HSE06 on three of the defect's structures and on the perfect cell, with the atoms held. Those are the states that were stable in r²SCAN or might become so, and the hybrid hasn't tested any other charge. The valence-band top is the perfect cell's highest level, moved by r²SCAN's step from its k-point to the true top, and the gap of 2.9 eV is HSE06's by our DFT code.", "A carrier is widely spread in the hybrid. In so small a cell its exchange with itself and the size correction then make its level too deep, so that isn't settled. In our tests such acceptors came out 0.15 to 0.35 eV deeper than measured.", "As the Fermi level rises through the gap, the defect's charge goes from 0 to −1. (0/−1) isn't settled, and came out 0.40 eV above the valence-band top and 2.53 eV below the conduction-band bottom. No positive state was found to be stable in the gap.", "Counting from the valence-band top, the study from r²SCAN's energies, in the same gap, has (0/−1) at 0.26 eV.", "At a charge of −1, it has 4 S at 2.41 Å, where Mg had 4 S at 2.44 Å. At a charge of 0, with one unpaired electron, it has 4 S at 2.42 Å, where Mg had 4 S at 2.44 Å.", "At a charge of 0 a carrier has a wide orbital, which in so small a cell gains up to 0.13 eV too much by exchange with itself, so it may be bound that much less.", "HSE06 often makes so wide a gap too narrow, by a few tenths of an eV or, in the widest, by over 2 eV, so levels may lie further from one edge or both than is given, and one just inside the true gap may be missed."], "on_the_method": {"known_error": "Only two deep acceptors' levels were checked, which were 0.06 and 0.13 eV deeper than measured."}}, "run_times": {"this_property": ["Our DFT code, r²SCAN single point (8 atoms, 4×4×4 k-mesh): 7 s on 4 vCPUs (Intel Xeon).", "Our DFT code, HSE06 single point with band energies (8 atoms, 4×4×4 k-mesh, bands at 1 k-point): 26 s on 16 vCPUs (Intel Xeon).", "Our DFT code, r²SCAN single point with band energies (8 atoms, 5×5×5 k-mesh, bands at 4 k-points): 6 s on 4 vCPUs (Intel Xeon).", "Our DFT code, r²SCAN DFPT Γ-point phonons, permittivity and Born charges with their ground state (8 atoms, 5×5×5 k-mesh, further k-points of its own for the field's response): 38 s on 16 vCPUs (Intel Xeon).", "pydefect, finite-size charge corrections, 14 runs: 2 to 3 s each on 4 vCPUs (AMD EPYC), summing to 38 s.", "Its runs, timed or not, include those on the perfect crystal, and the semilocal search for the defect's structures."]}}